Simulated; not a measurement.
{"material": "Cd(0001) on Ta-ended TaN(0001) (ε-TaN structure)", "family": "metal films on conducting carbides and nitrides", "design": {"metal": "Cd(0001)", "substrate": "epsilon-TaN(0001):Ta"}, "interface": "Cd(0001) on Ta-ended TaN(0001) (ε-TaN structure)", "metal_structure": "hcp", "model": "A clean film on a clean face, at 0 K. It is strained to a common cell with at least six of its atoms to a layer, and never to a smaller one or a multiple of that, even where the two lattices match, so it usually meets the face at many different sites. The work of adhesion is the work to part them, or twice the metal's surface energy if that is less. The contact angle follows from it by the Young–Dupré equation.", "method": "r²SCAN+rVV10 with PAW at 450 eV, in the DFT code. The learned potential PET-MAD searched for the face's reconstruction and the film's placing, and DFT relaxed the lowest that it found, with the ceramic's lower half held and the film's outer layers rigid. There is no dipole correction. Each material's crystal and surface energy, and an insulator's band edges, were calculated once beforehand, and aren't among this design's timed runs.", "check_against_measurements": {"summary": "The work of adhesion was compared with published wetting, mostly read at second hand (Samsonov 1980, Xiao 1996, Nicholas 1998, Frage 2002, and others). Nearly all is of liquid drops, whose works were divided by 0.78, the median ratio of the liquids' measured tensions to the calculated surface energies. Only six pairs on these crystals were scored, too few for a verdict. Changes between Ag, Cu, Co and Ni on TiN were 0.89 J/m² off, against 1.68 for predicting none. The one change of substrate was 2.7 J/m² off, against a single doubtful angle for Co on ZrN, so the least change is supported only for a change of metal. On TiN and TiC, Ag, Cu, Co and Sn came out 0.5 to 1.2 J/m² too high. Pairs that reacted in the laboratory or were disputed were left out, though some are allowed here, such as Co on TiC. The angle was not scored, and the height is unchecked. Those six are all on the rock salt structure. Two that were found later, Cu on Mo₂C and Ag on Ti₂SnC, were missed by 0.1 and 0.2 J/m². The second was calculated to wet fully, so its value is just twice silver's surface energy. The other structures are unchecked, as are films of Sb, Bi and compounds.", "properties": {"work of adhesion": {"bar": "missed, with an error in a change of 1.30 J/m² where at most 0.45 was allowed, on 4 independent changes where 8 were needed", "least_change_taken_as_resolved": "1.5 J/m²"}}}, "warnings": ["This face's ending names its highest atoms, or an ionic crystal's highest cation, which needn't make up its whole outer plane."], "caution": "Some of these results are doubtful; see the notes after them.", "work_of_adhesion_J_per_m2": 0.92, "work_to_part_J_per_m2": 3.31, "work_to_part_before_sides_relax_J_per_m2": 4.01, "work_to_part_by_PET_MAD_J_per_m2": 3.12, "given_back_as_sides_relax_J_per_m2": {"film": 0.66, "ceramic": 0.03}, "contact_angle_degrees": 0, "metal_surface_energy_J_per_m2": 0.46, "ceramic_surface_energy_mean_of_both_faces_J_per_m2": 3.96, "first_layer_above_highest_ceramic_atom_angstrom": 2.24, "first_layer_to_nearest_ceramic_atom": {"Cd–Ta": {"least_angstrom": 2.73, "mean_angstrom": 2.94, "film_atoms": 13, "film_atoms_near_the_least": 12, "near_means_within_angstrom": 0.35}, "Cd–N": {"least_angstrom": 3.29, "mean_angstrom": 3.92, "film_atoms": 13, "film_atoms_near_the_least": 4, "near_means_within_angstrom": 0.35}}, "in_the_top_angstrom_of_a_cell_of_the_bare_face": "2 Ta", "area_angstrom2": 93.3, "film_principal_strains": [-0.0305, -0.0305], "angle_as_laid_between_film_shortest_in_plane_bond_and_face_shortest_repeat_degrees": 13.9, "k_mesh": [3, 3, 1], "crystals": ["TaN is indexed in P-62m, with a = 5.189 Å, c = 2.904 Å, as DFT relaxed it. It started from the Crystallography Open Database's entry 2106407, which PET-MAD relaxed first."], "structure_relaxed_by_PET_MAD": {"cell_angstrom": [[10.378, 0.0, 0.0], [-5.189, 8.988, 0.0], [0.0, 0.0, 29.237]], "elements": ["Ta", "Ta", "Ta", "Ta", "N", "N", "N", "N", "N", "N", "N", "N", "N", "N", "N", "N", "Ta", "Ta", "Ta", "Ta", "Ta", "Ta", "Ta", "Ta", "Ta", "Ta", "Ta", "Ta", "N", "N", "N", "N", "N", "N", "N", "N", "N", "N", "N", "N", "Ta", "Ta", "Ta", "Ta", "Ta", "Ta", "Ta", "Ta", "Ta", "Ta", "Ta", "Ta", "N", "N", "N", "N", "N", "N", "N", "N", "N", "N", "N", "N", "Ta", "Ta", "Ta", "Ta", "Ta", "Ta", "Ta", "Ta", "Cd", "Cd", "Cd", "Cd", "Cd", "Cd", "Cd", "Cd", "Cd", "Cd", "Cd", "Cd", "Cd", "Cd", "Cd", "Cd", "Cd", "Cd", "Cd", "Cd", "Cd", "Cd", "Cd", "Cd", "Cd", "Cd", "Cd", "Cd", "Cd", "Cd", "Cd", "Cd", "Cd", "Cd", "Cd", "Cd", "Cd", "Cd", "Cd", "Cd", "Cd", "Cd", "Cd", "Cd", "Cd", "Cd", "Cd", "Cd", "Cd", "Cd", "Cd", "Cd"], "positions_angstrom": [[5.189, 8.987, 5.5], [7.783, 4.494, 5.5], [-0.0, 8.987, 5.5], [2.594, 4.494, 5.5], [-3.256, 8.987, 5.515], [-0.662, 4.494, 5.515], [1.933, 8.987, 5.515], [4.527, 4.494, 5.515], [1.628, 2.819, 5.515], [-0.967, 7.313, 5.515], [6.816, 2.819, 5.515], [4.222, 7.313, 5.515], [9.411, 1.674, 5.515], [6.817, 6.168, 5.515], [4.222, 1.674, 5.515], [1.628, 6.168, 5.515], [-0.0, 2.996, 6.701], [-2.595, 7.49, 6.701], [5.189, 2.996, 6.701], [2.594, 7.49, 6.701], [2.594, 1.498, 6.701], [-0.0, 5.992, 6.701], [7.783, 1.498, 6.701], [5.189, 5.992, 6.701], [0.0, 0.0, 8.281], [-2.594, 4.494, 8.281], [5.189, 0.0, 8.281], [2.594, 4.494, 8.281], [2.038, 0.0, 8.281], [-0.557, 4.494, 8.281], [7.227, 0.0, 8.281], [4.632, 4.494, 8.281], [1.576, 2.729, 8.281], [-1.019, 7.223, 8.281], [6.765, 2.729, 8.281], [4.17, 7.223, 8.281], [-1.019, 1.765, 8.281], [-3.613, 6.259, 8.281], [4.17, 1.765, 8.281], [1.576, 6.259, 8.281], [-0.002, 2.998, 9.701], [-2.599, 7.491, 9.737], [5.187, 2.988, 9.732], [2.595, 7.488, 9.739], [2.594, 1.491, 9.731], [0.001, 6.006, 9.731], [7.778, 1.494, 9.724], [5.187, 5.991, 9.724], [5.179, 8.995, 11.249], [7.776, 4.483, 11.191], [-0.003, 8.982, 11.223], [2.594, 4.5, 11.192], [-3.167, 8.983, 11.23], [-0.568, 4.524, 11.138], [2.035, 8.979, 11.203], [4.631, 4.475, 11.182], [1.579, 2.734, 11.159], [-1.03, 7.226, 11.215], [6.757, 2.718, 11.197], [4.183, 7.224, 11.216], [9.351, 1.776, 11.166], [6.765, 6.248, 11.178], [4.169, 1.752, 11.201], [1.575, 6.265, 11.222], [-0.006, 3.061, 12.539], [-2.619, 7.46, 12.652], [5.182, 2.978, 12.66], [2.627, 7.476, 12.656], [2.58, 1.513, 12.635], [-0.018, 5.973, 12.66], [7.792, 1.482, 12.623], [5.202, 5.942, 12.602], [2.665, 13.385, 14.005], [5.272, 12.745, 15.348], [3.759, 15.519, 15.403], [5.159, 7.302, 15.191], [5.167, 9.845, 14.174], [7.794, 13.404, 13.998], [11.779, 6.532, 15.262], [7.527, 8.906, 15.253], [8.894, 11.253, 15.355], [10.431, 13.629, 15.313], [10.353, 8.913, 14.072], [1.403, 11.201, 15.292], [2.799, 8.9, 15.329], [2.588, 12.959, 17.25], [4.527, 10.606, 17.232], [5.282, 13.327, 18.302], [0.472, 14.825, 18.061], [6.489, 8.597, 18.134], [7.299, 11.293, 18.064], [8.042, 14.012, 17.277], [8.496, 6.539, 18.325], [9.444, 9.228, 17.471], [10.116, 12.059, 18.149], [11.319, 7.171, 18.12], [12.18, 10.083, 18.172], [3.687, 7.882, 18.111], [2.044, 14.338, 20.951], [4.04, 12.264, 20.951], [4.838, 15.029, 20.951], [5.237, 7.424, 20.951], [6.036, 10.19, 20.951], [6.834, 12.955, 20.951], [12.821, 6.733, 20.951], [8.031, 8.115, 20.951], [8.83, 10.881, 20.951], [9.628, 13.646, 20.951], [10.825, 8.807, 20.951], [1.246, 11.572, 20.951], [3.241, 9.498, 20.951], [2.443, 12.724, 23.737], [4.439, 10.65, 23.737], [5.237, 13.416, 23.737], [0.447, 14.799, 23.737], [6.435, 8.576, 23.737], [7.233, 11.342, 23.737], [8.031, 14.107, 23.737], [8.43, 6.502, 23.737], [9.229, 9.268, 23.737], [10.027, 12.033, 23.737], [11.224, 7.194, 23.737], [12.023, 9.959, 23.737], [3.64, 7.885, 23.737]]}, "structure_relaxed_by_DFT": {"cell_angstrom": [[10.378, 0.0, 0.0], [-5.189, 8.988, 0.0], [0.0, 0.0, 29.237]], "elements": ["Ta", "Ta", "Ta", "Ta", "N", "N", "N", "N", "N", "N", "N", "N", "N", "N", "N", "N", "Ta", "Ta", "Ta", "Ta", "Ta", "Ta", "Ta", "Ta", "Ta", "Ta", "Ta", "Ta", "N", "N", "N", "N", "N", "N", "N", "N", "N", "N", "N", "N", "Ta", "Ta", "Ta", "Ta", "Ta", "Ta", "Ta", "Ta", "Ta", "Ta", "Ta", "Ta", "N", "N", "N", "N", "N", "N", "N", "N", "N", "N", "N", "N", "Ta", "Ta", "Ta", "Ta", "Ta", "Ta", "Ta", "Ta", "Cd", "Cd", "Cd", "Cd", "Cd", "Cd", "Cd", "Cd", "Cd", "Cd", "Cd", "Cd", "Cd", "Cd", "Cd", "Cd", "Cd", "Cd", "Cd", "Cd", "Cd", "Cd", "Cd", "Cd", "Cd", "Cd", "Cd", "Cd", "Cd", "Cd", "Cd", "Cd", "Cd", "Cd", "Cd", "Cd", "Cd", "Cd", "Cd", "Cd", "Cd", "Cd", "Cd", "Cd", "Cd", "Cd", "Cd", "Cd", "Cd", "Cd", "Cd", "Cd"], "positions_angstrom": [[5.189, 8.987, 5.5], [7.783, 4.494, 5.5], [-0.0, 8.987, 5.5], [2.594, 4.494, 5.5], [-3.256, 8.987, 5.515], [-0.662, 4.494, 5.515], [1.933, 8.987, 5.515], [4.527, 4.494, 5.515], [1.628, 2.819, 5.515], [-0.967, 7.313, 5.515], [6.816, 2.819, 5.515], [4.222, 7.313, 5.515], [9.411, 1.674, 5.515], [6.817, 6.168, 5.515], [4.222, 1.674, 5.515], [1.628, 6.168, 5.515], [-0.0, 2.996, 6.701], [-2.595, 7.49, 6.701], [5.189, 2.996, 6.701], [2.594, 7.49, 6.701], [2.594, 1.498, 6.701], [-0.0, 5.992, 6.701], [7.783, 1.498, 6.701], [5.189, 5.992, 6.701], [0.0, 0.0, 8.281], [-2.594, 4.494, 8.281], [5.189, 0.0, 8.281], [2.594, 4.494, 8.281], [2.038, 0.0, 8.281], [-0.557, 4.494, 8.281], [7.227, 0.0, 8.281], [4.632, 4.494, 8.281], [1.576, 2.729, 8.281], [-1.019, 7.223, 8.281], [6.765, 2.729, 8.281], [4.17, 7.223, 8.281], [-1.019, 1.765, 8.281], [-3.613, 6.259, 8.281], [4.17, 1.765, 8.281], [1.576, 6.259, 8.281], [-0.0, 3.001, 9.681], [-2.598, 7.492, 9.72], [5.188, 2.989, 9.712], [2.591, 7.491, 9.723], [2.596, 1.494, 9.711], [-0.002, 6.008, 9.713], [7.777, 1.493, 9.707], [5.186, 5.992, 9.706], [5.179, 8.993, 11.218], [7.772, 4.493, 11.152], [0.0, 8.986, 11.186], [2.596, 4.502, 11.151], [-3.166, 8.985, 11.196], [-0.572, 4.525, 11.119], [2.035, 8.982, 11.183], [4.633, 4.481, 11.152], [1.586, 2.739, 11.125], [-1.027, 7.225, 11.189], [6.759, 2.724, 11.163], [4.178, 7.229, 11.181], [9.355, 1.774, 11.126], [6.764, 6.252, 11.148], [4.169, 1.759, 11.172], [1.574, 6.266, 11.188], [0.005, 3.056, 12.49], [-2.614, 7.47, 12.621], [5.192, 2.992, 12.622], [2.622, 7.476, 12.632], [2.584, 1.511, 12.594], [-0.004, 5.971, 12.636], [7.804, 1.507, 12.585], [5.2, 5.956, 12.572], [2.62, 13.401, 13.923], [5.213, 12.855, 15.272], [3.752, 15.55, 15.37], [5.126, 7.301, 15.131], [5.138, 9.858, 14.131], [7.787, 13.424, 13.909], [11.81, 6.53, 15.294], [7.495, 8.924, 15.218], [8.847, 11.281, 15.361], [10.387, 13.63, 15.277], [10.338, 8.943, 14.005], [1.37, 11.211, 15.276], [2.778, 8.912, 15.289], [2.62, 13.014, 17.09], [4.584, 10.596, 17.06], [5.298, 13.282, 18.236], [0.471, 14.792, 18.034], [6.485, 8.579, 18.071], [7.342, 11.24, 18.135], [8.045, 13.901, 17.217], [8.5, 6.525, 18.275], [9.51, 9.179, 17.347], [10.175, 12.024, 18.125], [11.346, 7.129, 18.136], [12.258, 10.102, 18.116], [3.689, 7.848, 18.033], [2.081, 14.318, 20.861], [4.077, 12.244, 20.861], [4.875, 15.009, 20.861], [5.274, 7.404, 20.861], [6.072, 10.17, 20.861], [6.871, 12.935, 20.861], [12.858, 6.713, 20.861], [8.068, 8.096, 20.861], [8.866, 10.861, 20.861], [9.665, 13.626, 20.861], [10.862, 8.787, 20.861], [1.282, 11.552, 20.861], [3.278, 9.478, 20.861], [2.48, 12.705, 23.647], [4.476, 10.631, 23.647], [5.274, 13.396, 23.647], [0.484, 14.779, 23.647], [6.472, 8.557, 23.647], [7.27, 11.322, 23.647], [8.068, 14.087, 23.647], [8.467, 6.482, 23.647], [9.266, 9.248, 23.647], [10.064, 12.013, 23.647], [11.261, 7.174, 23.647], [12.06, 9.939, 23.647], [3.677, 7.865, 23.647]]}, "work_of_adhesion_is_capped": "The calculated work to part is larger than the metal's own work of cohesion, so the work of adhesion is the latter. The work to part is the interface's, and a margin of under about 0.1 J/m² doesn't settle which would break first.", "notes_on_the_results": {"known_limit": "The work to part is the strained film's, while the metal's surface energy is the unstrained one. The contact angle, the cap on the work of adhesion and any interface energy therefore mix the two, and may be biased where the strain changes the film's area by over 5%, as it does in this cell. The size of that bias wasn't calculated. ", "warnings": ["The first layer's atoms have moved sideways against one another by 0.9 Å in rms, so that layer has turned or rearranged under the rest of the film, and the results are for that structure. In PET-MAD this placing takes 3.12 J/m² to part, against a median of 3.11 for all 16.", "In every placing that PET-MAD tried, some atom left its layer, so this interface is not abrupt."]}, "run_times": ["search of a film's placings with PET-MAD (124 atoms): 129 s on 16 vCPUs (Intel Xeon).", "r²SCAN+rVV10 relaxation of a slab, 6 runs (52 to 124 atoms): 65 to 1,108 s each on 16 vCPUs (AMD EPYC, Intel Xeon)."]}